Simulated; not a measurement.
{"formula": "Cu10Al7", "space_group": "C2/m", "property": "relaxed structure and formation energy", "method": {"name": "r²SCAN", "program": "dft", "known_error": "On alloys and other crystals with few anions or none in our tests, it missed measured formation enthalpies by 0.05 eV per atom and volumes by 1.5% on average. Its competing phases and elements may have used any of our builds. Put on one zero, their energies agreed within 0.13 meV per atom in nine of ten, but about one magnetic run in fifty ended in another state."}, "notes": ["A learned potential took the relaxation's first steps, and DFT finished it. No distortion of lower symmetry was looked for, except any that an order of spins or orbitals brings, so the crystal may be unstable against one.", "The hull is built from a list of measured and predicted phases of these elements, in the same method. Most of those were relaxed by a learned potential and then loosely by DFT, which in a few left the potential's cell as it was.", "In our tests the cohesive energies of 22 transition metals missed by 0.4 eV per atom on average, and a compound carries its elements' errors in proportion.", "The states at the Fermi level are averaged over about 0.1 eV.", "A label such as Cu1 counts that element's sites, in the structure's order.", "The formation energy is relative to fcc Cu and fcc Al.", "Our list of phases has no other structure of this formula, so none was compared."], "structure": {"cell": {"a": 12.944, "b": 11.011, "c": 6.341, "beta": 91.37}, "sites": [["Cu", "4e", 0.25, 0.25, 0], ["Cu", "4h", 0, 0.119, 0.5], ["Cu", "4i", 0.0571, 0, 0.1737], ["Cu", "4i", 0.3521, 0, 0.391], ["Cu", "8j", 0.0919, 0.3808, 0.9295], ["Cu", "8j", 0.1082, 0.1169, 0.8499], ["Cu", "8j", 0.2031, 0.3848, 0.284], ["Al", "4i", 0.166, 0, 0.4982], ["Al", "4i", 0.24, 0, 0.0647], ["Al", "4i", 0.464, 0, 0.7171], ["Al", "8j", 0.0656, 0.2291, 0.1978], ["Al", "8j", 0.1546, 0.2718, 0.6023]], "relaxed_in": "r²SCAN", "before_relaxation": {"source": "a guess, made by putting other elements into another crystal's structure, and relaxing or resizing it with learned potentials", "space_group": "C2/m", "cell": {"a": 12.949, "b": 11.076, "c": 6.315, "beta": 91.07}, "sites": [["Cu", "4e", 0.25, 0.25, 0], ["Cu", "4h", 0, 0.1196, 0.5], ["Cu", "4i", 0.0566, 0, 0.1738], ["Cu", "4i", 0.3519, 0, 0.3909], ["Cu", "8j", 0.0923, 0.3807, 0.9303], ["Cu", "8j", 0.108, 0.1174, 0.8499], ["Cu", "8j", 0.2031, 0.3847, 0.2833], ["Al", "4i", 0.1658, 0, 0.4997], ["Al", "4i", 0.2397, 0, 0.0656], ["Al", "4i", 0.4639, 0, 0.7171], ["Al", "8j", 0.0647, 0.2298, 0.1972], ["Al", "8j", 0.1542, 0.2717, 0.6015]]}}, "values": {"formation_energy_eV_per_atom": -0.23, "energy_above_hull_meV_per_atom": 4, "cohesive_energy_eV_per_atom": 4.0, "band_gap_eV": 0.0, "states_at_fermi_level_per_eV_per_atom": 0.2, "unenhanced_sommerfeld_coefficient_mJ_per_K2_per_mol_of_atoms": 0.48, "density_g_per_cm3": 6.06, "volume_Å3_per_atom": 13.29, "magnetic_order": "none", "dimensions_of_bonding": 3, "is_polar": false, "nearest_neighbours_Å": {"Cu–Al": 2.4, "Cu–Cu": 2.42}, "neighbours": {"Cu1": "6 Cu (2 at 2.42, 2 at 2.52 and 2 at 2.53 Å) and 6 Al (2 at 2.73 and 4 at 2.79 Å)", "Cu2": "6 Al (2 at 2.44, 2 at 2.52 and 2 at 2.68 Å) and 5 Cu (2 at 2.57, 2 at 2.60 and 1 at 2.62 Å)", "Cu3": "4 Al (1 at 2.47, 1 at 2.48 and 2 at 2.53 Å) and 7 Cu at 2.50 to 2.62 Å", "Cu4": "6 Al at 2.49 to 2.52 Å and 4 Cu at 2.54 Å", "Cu5": "6 Al at 2.41 to 2.74 Å and 6 Cu (5 at 2.53 to 2.64 and 1 at 2.96 Å) [distorted anticuboctahedron]", "Cu6": "5 Al at 2.40 to 2.70 Å and 7 Cu (6 at 2.50 to 2.61 and 1 at 2.96 Å) [distorted anticuboctahedron]", "Cu7": "5 Cu at 2.42 to 2.64 Å and 6 Al at 2.46 to 2.67 Å", "Al1, Al3 and Al4": "8 Cu at 2.41 to 2.74 Å and 3 Al at 2.83 to 3.07 Å", "Al2": "10 Cu at 2.48 to 2.79 Å and 1 Al at 2.93 Å", "Al5": "7 Cu at 2.40 to 2.79 Å and 3 Al (1 at 2.83, 1 at 2.86 and 1 at 3.07 Å)"}, "lowest_mixture_of_other_formulas": [{"formula": "CuAl", "space_group": "C2/m", "share_of_atoms": 0.541, "formation_energy_eV_per_atom": -0.238, "structure_is_from": "the Materials Project"}, {"formula": "Cu9Al4", "space_group": "P-43m", "share_of_atoms": 0.459, "formation_energy_eV_per_atom": -0.23, "structure_is_from": "the Materials Project"}], "energy_above_that_mixture_meV_per_atom": 4}, "notes_on_the_results": {"notes": ["The relaxed crystal is itself among the listed phases, one built by analogy with a form of Cu₁₀In₇.", "No lower state came from starting with parallel spins."]}, "run_times": {"relaxation_and_ground_state": ["The learned potential PET-MAD, first guess at the structure, which DFT may not use (34 atoms): 20 s on 4 vCPUs (Intel Xeon).", "r²SCAN single point, 5 runs (34 atoms): from 12 s (90 k-points, light settings) to 63 s (192 k-points) on 16 vCPUs (Intel Xeon), summing to 2.4 min.", "r²SCAN relaxation, 2 runs (34 atoms): 68 s (192 k-points, 4 steps) and 74 s (90 k-points, 5 steps) on 16 vCPUs.", "r²SCAN single point with band energies (34 atoms, 90 k-points, bands at 150 k-points): 50 s on 16 vCPUs (Intel Xeon).", "Together these used 90 vCPU-minutes."]}}